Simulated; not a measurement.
{"formula": "Sr2TeF2", "space_group": "I4/mmm", "property": "point defect", "of": {"defect": "interstitial Te"}, "method": {"name": "HSE06 supercell at one k-point, with the atoms held where r²SCAN left them after a search in PBEsol, and corrected for its size", "program": "VASP 6.6.1, with our DFT code for the band gap and the permittivities, and pydefect 0.10.1 for the correction", "known_error": "This sort of defect wasn't checked systematically, but donors' levels deeper than 0.1 eV were 0.3 eV from measured ones on average, and anion vacancies' 0.5 eV; it binds localised holes less deeply than our study in r²SCAN, by up to 2 eV in the widest gaps."}, "notes": ["Charges from +2 to −2 were calculated, in a supercell of 60 atoms whose images lie 11.8 Å apart. There, at one mean-value k-point, away from Γ, VASP relaxed 22 defect structures with PBEsol, and then, with r²SCAN, the best at each charge that the defect held. A relaxation stops, often at its first step in the second functional, once it is predicted to gain under 4 meV more in the first or 8 meV in the second, and that gain is counted. One that runs out of steps may have up to 50 meV left. The size correction (after Kumagai and Oba) uses a static permittivity of 10.7 to 11.8 by axis.", "Only its likeliest places were calculated, so a lower one may have been missed. Only the nearest neighbours are listed, so longer bonds may be left out.", "The remaining notes are on the crystal's structure and ground state.", "The gap in r²SCAN is typically 20 to 30% too narrow, by our tests."], "caution": "Some of these results are doubtful; see the notes after them.", "structure": {"cell": {"a": 4.161, "c": 13.18}, "sites": [["Sr", "4e", 0, 0, 0.3534], ["Te", "2a", 0, 0, 0], ["F", "4d", 0, 0.5, 0.25]], "relaxed_in": "r²SCAN", "starting_structure": "a calculated one, made by putting other elements into a structure from the Materials Project or the Crystallography Open Database and relaxing it with the learned potential PET-OMat"}, "values": {"host_band_gap_eV": 3.12, "stable_charges": [0, -2], "further_charges_may_be_stable": true, "transition_levels": [{"charges": "0/-2", "above_valence_band_eV": 2.76, "below_conduction_band_eV": 0.37}]}, "ground_state": {"method": "r²SCAN", "program": "our DFT code", "energy_above_hull_meV_per_atom": 16, "magnetic_order": "none"}, "notes_on_the_results": {"notes": ["VASP then ran HSE06 on four of the defect's structures and on the perfect cell, with the atoms held. Those are the states that were stable in r²SCAN or might become so, and the hybrid hasn't tested any other charge. The valence-band top is the perfect cell's highest level, moved by r²SCAN's step from its k-point to the true top, and the gap of 3.1 eV is HSE06's by our DFT code. These values leave out spin–orbit coupling, which narrows the ground state's gap by 0.04 eV.", "As the Fermi level rises through the gap, the defect's charge goes from 0 to −2. (0/−2) lies 2.76 eV above the valence-band top and 0.37 eV below the conduction-band bottom. It takes more than one electron at once (negative U), and there the charge −1 lies 0.10 eV higher. No positive state was found to be stable in the gap.", "Counting from the valence-band top, the study from r²SCAN's energies, in the same gap, has (0/−1) unsettled at 2.38 eV; (−1/−2) at 2.92 eV. That study's energy at a charge of −1 isn't plain r²SCAN's, whose self-interaction tends to spread a carrier. The trapped hole's energy is taken from its orbital, as calculated in the same structure without that carrier.", "At a charge of −2, it has 5 Sr at 3.02 to 3.15 Å, 1 Te at 3.06 Å and 4 F at 3.09 Å, and one Te atom has moved 1.5 Å away from it. At a charge of 0, it has 2 Te at 2.88 Å, 4 Sr at 3.09 Å and 2 F at 3.38 Å, and 2 Te atoms have moved 0.8 Å away from it.", "With self-interaction taken out, the study in r²SCAN traps a hole 2.92 eV from the valence-band top, at a charge of −1. Methods can differ by half an eV or more on such a carrier, even on one structure.", "At a charge of +1, r²SCAN's own state would be stable. It is left out, since this method can't put a further hole's energy on the same footing as the trapped first one's, so the defect may well turn positive.", "HSE06 often makes so wide a gap too narrow, by a few tenths of an eV or, in the widest, by over 2 eV, so levels may lie further from one edge or both than is given, and one just inside the true gap may be missed."]}, "run_times": {"this_property": ["Our DFT code, r²SCAN single point (5 atoms, 72 k-points): 5 s on 4 vCPUs (Intel Xeon).", "Our DFT code, HSE06 single point (5 atoms, 72 k-points): 7 s on 16 vCPUs (AMD EPYC).", "Our DFT code, r²SCAN single point with band energies (5 atoms, 147 k-points, bands at 4 k-points): 6 s on 4 vCPUs (Intel Xeon).", "Our DFT code, r²SCAN DFPT Γ-point phonons, permittivity and Born charges with their ground state (5 atoms, 72 k-points, 243-point k-mesh for the density and further k-points of its own for the field's response): 68 s on 4 vCPUs (Intel Xeon).", "pydefect, finite-size charge corrections, 28 runs: 2 to 4 s each on 4 vCPUs, summing to 71 s.", "Its runs, timed or not, include those on the perfect crystal, and the semilocal search for the defect's structures."]}}